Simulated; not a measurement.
{"formula": "Y6ScPd3", "space_group": "Cmc2_1", "property": "electric field gradients and quadrupole couplings", "method": {"name": "r²SCAN", "program": "our DFT code", "known_error": "In our tests on 74 crystals, none a known magnet or with a U, 83 quadrupole couplings lay typically 10% from the measured ones, but small ones can be far off, and in four salts with nearly degenerate d orbitals Fe's Mössbauer splittings were mostly 1.6 to 3 times too large."}, "notes": ["The gradients are for atoms at rest. Vzz is the tensor's principal value of largest size. A coupling is the size of eQVzz/h, for the isotope's tabulated quadrupole moment Q (Stone, IAEA, INDC(NDS)-0833, 2021). A site's number counts its element's sites in the structure's order.", "The gradients are those of the magnetic state, whose order, uneven filling of the orbitals or slight distortion can give a site a gradient or an asymmetry that the structure's symmetry forbids. Where it makes a site's atoms differ, the largest is given. An NQR line leaves out the hyperfine field of that order, which would split it."], "caution": "Some of these results are doubtful; see the notes after them.", "values": {"sites": {"Y1": {"Vzz_1e21_V_per_m2": 6.36, "asymmetry": 0.02}, "Y2": {"Vzz_1e21_V_per_m2": -4.17, "asymmetry": 0.51}, "Y3": {"Vzz_1e21_V_per_m2": 2.12, "asymmetry": 0.73}, "Y4": {"Vzz_1e21_V_per_m2": -5.69, "asymmetry": 0.6}, "Sc": {"Vzz_1e21_V_per_m2": -2.19, "asymmetry": 0.05, "Vzz_axis": "at 15° to its shortest bond (to Pd)", "isotope": "45Sc", "quadrupole_coupling_size_MHz": 11.6, "highest_NQR_line_MHz": 2.49}, "Pd1": {"Vzz_1e21_V_per_m2": -15.4, "asymmetry": 0.93, "isotope": "105Pd", "quadrupole_coupling_size_MHz": 245, "highest_NQR_line_MHz": 65.5}, "Pd2": {"Vzz_1e21_V_per_m2": 16.5, "asymmetry": 0.83, "isotope": "105Pd", "quadrupole_coupling_size_MHz": 263, "highest_NQR_line_MHz": 71.4}}}, "structure": {"cell": {"a": 11.223, "b": 13.297, "c": 7.176}, "sites": [["Y", "4a", 0, 0.0392, 0], ["Y", "4a", 0, 0.2252, 0.3608], ["Y", "8b", 0.1654, 0.4635, 0.5226], ["Y", "8b", 0.2249, 0.1955, 0.6757], ["Sc", "4a", 0, 0.3209, 0.8976], ["Pd", "4a", 0, 0.4142, 0.2221], ["Pd", "8b", 0.1921, 0.101, 0.3059]], "relaxed_in": "r²SCAN", "starting_structure": "a calculated one from the Alexandria database"}, "ground_state": {"method": "r²SCAN", "program": "our DFT code", "energy_above_hull_meV_per_atom": 86, "magnetic_order": "ferromagnetic", "kind_of_order_is_decided_in_this_method": false}, "notes_on_the_results": {"notes": ["Among the atoms of Sc, Vzz lies along 2 different directions.", "The gradient at Pd1 and Pd2 is what is left of large parts that cancel. In our repeats of gradients over 0.3 × 10²¹ V/m² that passed our other checks, our DFT code's and VASP's sizes differed by over a quarter at 3 of 36 sites of Pd and 12 of 55 of Pt.", "At Y1, Y2, Y3, Y4, Pd1 and Pd2, a coarser mesh of k-points may change the gradient by up to a quarter, or by 0.04 × 10²¹ V/m² where it is small.", "Where the asymmetry is near 1, Vzz's sign and axis say little.", "The remaining notes are on the crystal's structure and ground state.", "The magnetic order is undecided, since a rougher run with opposed spins, which are slight within the atomic spheres, ended near or below parallel spins and wasn't followed up. DFT often gives a metal weak moments that the real one lacks, so this one's may not be real."]}, "run_times": {"this_property": ["Our DFT code, r²SCAN single point with electric field gradients, 2 runs (20 atoms, spin-polarised): 3.9 min (180 k-points) and 6.2 min (360 k-points) on 16 vCPUs (Intel Xeon)."]}}